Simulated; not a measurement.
{"formula": "C12H14BiBr5N2", "space_group": "P2_1", "property": "refractive index and optical absorption", "method": {"name": "r²SCAN+rVV10 by independent particles, moved to HSE06's gap, without excitons, local fields, phonons or spin–orbit coupling", "program": "dft", "known_error": "In our tests on 54 crystals with direct gaps over 1.2 eV, it missed the refractive index measured below the gap by 3% on average, while Abbe numbers were about a quarter too high, and absorption near the edge was often only half the measured."}, "notes": ["Local fields would lower the index and the absorption most for light polarised perpendicular to its chains. If p, d or f levels of Bi form a band edge, spin–orbit coupling mixes them, which can brighten a weak or forbidden transition, though not one that parity forbids, and can shrink the spread between polarisations.", "The onsets share the error of HSE06's gap. In our tests on 56 compounds of Tl, Pb or Bi, HSE06 without spin–orbit coupling missed the measured gap by 0.5 eV on average, and was usually too wide.", "Coordinates of k are in the reciprocal axes of the conventional cell.", "The remaining notes are on the crystal's structure and ground state.", "Without spin–orbit coupling, the gap in r²SCAN+rVV10 of a compound of Pb, Bi or Po can be far wider than the real one, as it is in PbTe and Bi₂Te₃.", "With spin–orbit coupling a gap in r²SCAN+rVV10 is usually too narrow, so it needn't be nearer the real one than the gap without."], "caution": "Some of these results are doubtful; see the notes after them.", "values": {"refractive_index_at_long_wavelengths": 1.99, "electronic_permittivity": 3.96, "refractive_index_at_589_nm": 2.16, "refractive_index_at_589_nm_by_polarisation": {"at 26° from c": 1.97, "along b": 2.2, "at 14° from a": 2.29}, "birefringence_at_long_wavelengths": 0.21, "birefringence_at_589_nm": 0.328, "abbe_number": null, "onset_of_direct_absorption_at_1_per_μm_eV": 2.52, "onset_above_band_gap_eV": 0.25, "onset_of_direct_absorption_at_10_per_μm_eV": 2.58, "direct_absorption_at_589_nm_per_μm": 0, "efficiency_of_an_ideal_solar_cell_0.5_μm_thick_by_direct_absorption_percent": 12.2}, "structure": {"cell": {"a": 5.815, "b": 16.371, "c": 10.116, "beta": 101.72}, "sites": [["N", "2a", 0.0202, 0.0041, 0.3555], ["N", "2a", 0.0212, 0.0951, 0.8471], ["H", "2a", -0.0164, 0.4715, 0.2052], ["H", "2a", 0.1087, 0.4942, 0.0635], ["H", "2a", 0.206, 0.1021, 0.4583], ["H", "2a", 0.104, 0.6016, 0.5448], ["H", "2a", 0.0018, 0.1286, 0.3086], ["H", "2a", 0.2045, 0.9969, 0.9503], ["H", "2a", 0.1837, 0.4714, 0.5069], ["H", "2a", 0.2488, 0.6191, 0.0525], ["H", "2a", 0.2774, 0.7639, 0.1161], ["H", "2a", 0.1987, 0.3266, 0.569], ["H", "2a", 0.2257, 0.886, 0.1387], ["H", "2a", 0.231, 0.0288, 0.2186], ["H", "2a", 0.2975, 0.2237, 0.6784], ["H", "2a", 0.2979, 0.0793, 0.7497], ["Bi", "2a", 0.4958, 0.2995, 0.2444], ["C", "2a", 0.009, 0.8426, 0.2759], ["C", "2a", 0.0048, 0.2574, 0.7712], ["C", "2a", 0.0337, 0.0086, 0.8855], ["C", "2a", 0.0316, 0.0899, 0.3979], ["C", "2a", 0.1344, 0.6454, 0.1134], ["C", "2a", 0.0956, 0.449, 0.5843], ["C", "2a", 0.1461, 0.7266, 0.1495], ["C", "2a", 0.1035, 0.3681, 0.6218], ["C", "2a", 0.1337, 0.9011, 0.2183], ["C", "2a", 0.1375, 0.9809, 0.2599], ["C", "2a", 0.1706, 0.204, 0.7367], ["C", "2a", 0.1756, 0.1237, 0.7755], ["Br", "2a", 0.0034, 0.2977, 0.2357], ["Br", "2a", 0.4263, 0.7228, 0.4993], ["Br", "2a", 0.4251, 0.3791, 0.9902], ["Br", "2a", 0.4722, 0.9574, 0.6313], ["Br", "2a", 0.4706, 0.1417, 0.1224]], "relaxed_in": "r²SCAN+rVV10", "starting_structure": "a measured one from the Crystallography Open Database"}, "ground_state": {"method": "r²SCAN+rVV10", "program": "dft", "energy_above_hull_meV_per_atom": 163, "magnetic_order": "none"}, "notes_on_the_results": {"notes": ["Every transition is moved up by 0.54 eV, which makes the least direct gap 2.28 eV, as in HSE06. That is also its band gap, to within 0.02 eV.", "The transition across r²SCAN+rVV10's least direct gap, at the zone-boundary point k = (0.5, 0, 0), is forbidden or nearly so: its Kane energy 2|p|²/m is under 0.01 eV. The first transition at that point whose mean Kane energy is 1 eV or more lies 0.27 eV higher.", "Some polarisation reaches 1 per μm at 2.52 eV, and at 2.74 eV all of them do, a spread of 0.22 eV. The first polarisation lies along a and the last perpendicular to the ab plane, 89° apart.", "Up to 9 eV, the mean ε₂, smoothed by 0.1 eV, has peaks of 1.8 at 2.7 eV, 5.5 at 4.4 eV and 5.0 at 5.9 eV.", "The mean index rises by 0.5155 from 656 to 486 nm, for an Abbe number of 2.2, which doesn't count, since the crystal absorbs at or near those wavelengths.", "Sunlight (AM1.5G) offers 9.4 mA/cm² above the band gap of 2.27 eV, of which a film 500 nm thick on a mirror, with no reflection at its front, absorbs 6.8. With only the radiative loss of a perfect absorber with that gap, a film's efficiency would be 12.2%.", "Spin–orbit coupling, which is left out, narrows the least direct gap by 0.44 eV, and may move the onsets by as much. The absorption at 589 nm could then be much stronger. A solar cell's efficiency could be far from this one."]}, "run_times": {"this_property": ["HSE06 single point with band energies (68 atoms, 6 k-points, bands at 6 k-points): 36 s on 32 vCPUs (AMD EPYC).", "r²SCAN+rVV10 single point with independent-particle optics (68 atoms, 20 k-points, 323 bands, k·p interpolation between the k-points): 2.7 min on 16 vCPUs (AMD EPYC).", "r²SCAN+rVV10 single point with independent-particle optics (68 atoms, 20 k-points, 1 k-point for the optics, 95 empty bands): 80 s on 16 vCPUs (AMD EPYC).", "Together these used 83 vCPU-minutes."]}}